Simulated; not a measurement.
{"formula": "Nb3In", "space_group": "Pm-3n", "property": "relaxed structure and formation energy", "method": {"name": "r²SCAN", "program": "dft", "known_error": "On alloys and other crystals with few anions or none in our tests, it missed measured formation enthalpies by 0.05 eV per atom and volumes by 1.5% on average."}, "notes": ["A learned potential took the relaxation's first steps, and DFT finished it. No distortion of lower symmetry was looked for, except any that an order of spins or orbitals brings, so the crystal may be unstable against one.", "The hull is built from a list of measured and predicted phases of these elements, in the same method. Most of those were relaxed by a learned potential and then loosely by DFT, which in a few left the potential's cell as it was.", "In our tests the cohesive energies of 22 transition metals missed by 0.4 eV per atom on average, and a compound carries its elements' errors in proportion.", "The states at the Fermi level are averaged over about 0.1 eV.", "The formation energy is relative to bcc Nb and tetragonal In.", "A real form can lie above another if it is made at high pressure or temperature. DFT can also misrank two forms, as r²SCAN puts rutile above anatase, and hcp Co above bcc."], "caution": "Some of these results are doubtful; see the notes after them.", "values": {"formation_energy_eV_per_atom": -0.051, "energy_above_hull_meV_per_atom": 33, "cohesive_energy_eV_per_atom": 5.48, "band_gap_eV": 0.0, "states_at_fermi_level_per_eV_per_atom": 1.62, "unenhanced_sommerfeld_coefficient_mJ_per_K2_per_mol_of_atoms": 3.81, "density_g_per_cm3": 8.75, "volume_Å3_per_atom": 18.68, "magnetic_order": "none", "dimensions_of_bonding": 3, "is_polar": false, "nearest_neighbours_Å": {"Nb–Nb": 2.65, "Nb–In": 2.97}, "neighbours": {"Nb": "10 Nb (2 at 2.65 and 8 at 3.25 Å) and 4 In at 2.97 Å", "In": "12 Nb at 2.97 Å [icosahedron]"}, "lowest_mixture_of_other_formulas": [{"formula": "Nb5In", "space_group": "P4/mmm", "share_of_atoms": 0.848, "formation_energy_eV_per_atom": -0.042, "structure_is_from": "Alexandria"}, {"formula": "Nb2In5", "space_group": "P4/mbm", "share_of_atoms": 0.152, "formation_energy_eV_per_atom": -0.135, "structure_is_by_analogy": true}], "energy_above_that_mixture_meV_per_atom": 4}, "measured": ["Measured at an unlisted temperature: a = 5.303 Å (Kammerdiner and Luo, Journal of Applied Physics 45, 4590, 1974; COD 1538629). The relaxed volume is 0.2% larger.", "The measured superconducting critical temperature is 9.2 K (quoted by Rahaman and Ali, arXiv:1708.08386, 2017).", "Measured: volume 18.64 Å³/atom (diffraction)."], "structure": {"cell": {"a": 5.306}, "sites": [["Nb", "6c", 0.25, 0, 0.5], ["In", "2a", 0, 0, 0]], "relaxed_in": "r²SCAN", "before_relaxation": {"source": "a measured one from the Crystallography Open Database", "space_group": "Pm-3n", "cell": {"a": 5.303}, "sites": [["Nb", "6c", 0.25, 0, 0.5], ["In", "2a", 0, 0, 0]]}}, "notes_on_the_results": {"notes": ["In a separate calculation of its elastic constants at 0 K, a strain lowered the structure's energy, so it came out mechanically unstable. These values are for it undistorted.", "The crystal lies 33 meV per atom above another structure of this formula, one from Alexandria in space group P4/mmm. That structure has a formation energy of −0.085 eV per atom and 18.8 Å³ per atom, and is listed with 4 atoms in its primitive cell. On its own mesh of k-points, that structure's gap is zero in r²SCAN.", "The relaxed crystal is itself among the listed phases, one from the Materials Project, and the Materials Project or the COD lists a sample in its space group.", "No lower state came from starting with parallel or opposed spins."]}, "run_times": {"relaxation_and_ground_state": ["r²SCAN single point, 10 runs: from 5 s (8 atoms, 256 k-points, light settings) to 2.6 min (16 atoms, 128 k-points, spin-polarised, light settings) on 4 vCPUs (Intel Xeon), summing to 8.8 min.", "r²SCAN single point (16 atoms, 128 k-points, spin-polarised, light settings): 17 s on 16 vCPUs (Intel Xeon).", "r²SCAN relaxation, 2 runs (8 atoms, 256 k-points, spin-polarised, 5 steps): 83 to 84 s each on 4 vCPUs (Intel Xeon).", "r²SCAN single point with band energies, 2 runs (8 atoms, 500 k-points, bands at 68 k-points): 15 s each on 4 vCPUs (Intel Xeon).", "Together these used 53 vCPU-minutes."]}}